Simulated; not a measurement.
{"material": "amorphous SiO₂/largely crystalline HfO₂ with an oxide layer of 75% V and 25% Y", "family": "dipole layers between amorphous silica and largely crystalline hafnia", "design": {"dopant": "V", "codopant": "Y", "share": 25}, "added_cations_1e14_per_cm2": {"V": 5.44, "Y": 1.81}, "method": "Learned potentials made this structure. NEP89 quenched the two films, and PET-MAD relaxed them, and then, with every mass set to 25 u, melted the middle of the stack at 5000 K, held it at 3200 K for 4.5 ps, cooled it to 1400 K in 9 ps and then to 100 K, and relaxed it. r²SCAN at 500 eV (PAW, Γ point, dipole correction) then relaxed it for up to 12 steps, towards 0.12 eV/Å. Atoms tagged 0 stayed where the potentials put them, and those tagged 2 moved as one body. The undoped stacks' and crystalline oxides' values were calculated beforehand in the DFT code, with the same PAW files. A threshold shift is the vacuum step of a blank, which is the same stack with a layer of HfO₂, less this stack's.", "check_against_measurements": "This method missed its check: for six elements, differences between mean shifts were 0.32 V off, where 0.25 was allowed and predicting no change gives 0.44. That supports a large change's direction, and not its size. The other quantities are unchecked. No measured shift was compared for V. Measured with Y alone, in other stacks: −0.14 V for 0.1 nm of its oxide, and −0.22 V for 0.7 nm (Zheng et al., IEEE Transactions on Electron Devices, 2022).", "limits": "There is no silicon channel, gate metal or fixed charge, and the layer was put at the interface by hand. The potentials have no explicit long-range electrostatics. PET-MAD's energies favour large dipoles more than r²SCAN's do, so it probably exaggerates differences between layers. The slab's free faces can set its gap. The melt's height is fixed by an assumed volume for each oxide, which the added thickness mostly repeats.", "note": "This is one small glass. Its step scatters from glass to glass by 0.6 to 1.2 V, depending on the layer, so only the mean of many is a prediction. A state's shares are as the DFT code divides it among the atoms, and another division would give other shares.", "zero_of_the_shifts": "The blank only adds HfO₂ to HfO₂, which should shift nothing, yet its vacuum step lies 0.26 ± 0.05 V from that of the stack with no layer, for an unknown cause. So the zero of these shifts is unsure by about that much, and those from the blank were mostly more negative than the measured ones.", "threshold_shift_of_all_cells_V": {"mean": -0.318, "standard_error": 0.074, "cells": 126, "mean_from_the_stack_with_no_layer": -0.05}, "r2SCAN": {"vacuum_step_hafnia_less_silica_eV": -1.26, "slab_gap_eV": 2.561, "highest_filled_state_shares": {"O": 0.95, "Si": 0.01, "Hf": 0.01, "V": 0.02, "Y": 0.0}, "lowest_empty_state_shares": {"O": 0.24, "Si": 0.0, "Hf": 0.02, "V": 0.73, "Y": 0.01}, "threshold_shift_V": -0.601, "largest_force_left_eV_per_angstrom": 0.071, "dopants": {"V": {"effective_coordination_number": 3.91, "oxygen_bond_angstrom": 1.73, "share_of_its_oxygens_on_Si": 0.2, "share_of_its_oxygens_on_Hf": 0.44}, "Y": {"effective_coordination_number": 6.35, "oxygen_bond_angstrom": 2.303, "share_of_its_oxygens_on_Si": 0.18, "share_of_its_oxygens_on_Hf": 0.45}}, "Si_O_Si_bridges": 45, "oxygens_on_one_Si": 6, "O_O_bonds": 0}, "structure_from_the_learned_potentials": {"cell_angstrom": [10.5, 10.5, 30.0], "elements": "O O O O Si O Si O O O O O Si O O Si Si Si O Si Si O O O Si O Si O O Si O O O Si O O O O O Si Si O O Si O O O O O Si Si O O O O O O Si Si O Si O O O Si Si O O Si O O Si O Hf Hf O O O O O O O O O O O O Hf O O Hf Hf O O O Hf Hf O O Hf O Hf Hf O Hf Hf Hf Hf O O Hf O Hf O O O O O O O O O O Hf O O O O Hf Hf Hf Hf O O O O Hf O Hf O O Hf O O O O V O Y V O O O O V V O O O O O O O O O V O V Y O", "tags": "01001111001000010100011011110001001000001110110010001011111100011010110121211222221112211222122211121112112111222212111121112122211212222221211111111111111111111111111111", "positions_angstrom": [[7.958, 3.794, 7.796], [6.17, 8.528, 10.152], [5.118, 6.359, 5.496], [9.864, 5.05, 6.246], [2.923, 9.653, 9.758], [0.914, 2.824, 9.996], [3.244, 4.38, 11.019], [6.334, 1.479, 14.072], [9.252, 0.925, 7.948], [0.346, 1.408, 5.815], [8.52, 5.853, 16.056], [6.62, 9.999, 7.81], [1.799, 3.466, 8.759], [5.679, 4.941, 7.585], [5.818, 0.955, 5.637], [0.935, 8.641, 13.87], [1.825, 1.175, 6.492], [6.696, 9.643, 11.212], [1.164, 7.209, 6.703], [4.845, 2.131, 6.188], [5.746, 4.946, 5.952], [6.44, 3.847, 9.868], [6.496, 4.096, 17.043], [1.703, 10.051, 6.498], [1.712, 1.92, 11.111], [6.23, 5.143, 14.645], [7.878, 7.058, 12.052], [6.782, 5.911, 11.758], [5.318, 7.782, 7.826], [0.31, 5.913, 7.277], [3.46, 8.271, 6.151], [2.668, 3.05, 11.793], [8.858, 8.914, 8.977], [5.643, 9.071, 8.759], [3.016, 8.482, 10.889], [2.117, 8.838, 8.577], [7.311, 4.863, 5.488], [4.976, 3.59, 5.436], [1.847, 2.175, 7.78], [2.095, 8.552, 6.978], [9.662, 7.565, 9.566], [10.388, 9.691, 13.099], [7.488, 0.236, 10.255], [9.296, 1.217, 6.318], [8.564, 6.767, 13.498], [3.206, 3.936, 9.436], [4.357, 10.012, 9.077], [9.771, 6.56, 8.303], [8.797, 6.907, 10.742], [6.4, 3.652, 8.269], [5.002, 7.804, 6.226], [8.697, 2.614, 5.742], [0.62, 7.662, 10.289], [8.28, 0.032, 5.769], [9.922, 0.264, 10.591], [8.694, 1.276, 12.852], [2.416, 5.793, 11.136], [8.858, 0.022, 9.327], [7.576, 2.336, 13.476], [1.522, 7.61, 12.784], [6.719, 10.214, 6.173], [3.318, 1.574, 5.914], [5.481, 2.404, 7.698], [0.782, 1.476, 12.409], [9.959, 0.494, 12.215], [8.514, 4.124, 6.3], [2.342, 0.556, 10.415], [6.064, 8.851, 5.548], [6.284, 4.412, 11.389], [7.528, 8.664, 12.204], [1.253, 4.799, 8.01], [1.897, 7.339, 11.245], [6.215, 2.41, 22.74], [8.605, 9.38, 20.391], [7.679, 2.408, 24.133], [10.026, 7.746, 20.614], [10.069, 4.171, 20.964], [0.961, 5.91, 22.743], [0.962, 9.415, 22.74], [0.964, 2.414, 22.75], [8.937, 9.424, 22.542], [3.726, 7.664, 24.499], [9.514, 10.268, 18.692], [2.219, 0.553, 17.13], [2.075, 5.637, 18.661], [6.532, 4.156, 24.562], [3.689, 9.425, 22.544], [0.768, 0.755, 19.207], [2.311, 7.657, 17.213], [3.724, 4.162, 24.51], [5.102, 7.659, 23.034], [7.684, 5.907, 24.132], [7.665, 0.249, 16.984], [1.287, 7.663, 24.552], [8.94, 2.411, 22.551], [5.096, 0.661, 23.032], [6.131, 4.153, 19.085], [3.485, 5.373, 16.16], [7.527, 0.588, 20.672], [10.346, 0.663, 23.035], [4.882, 0.84, 20.761], [5.932, 7.6, 19.215], [3.132, 9.291, 20.455], [6.537, 7.658, 24.558], [3.339, 5.804, 20.502], [6.045, 0.568, 19.078], [7.684, 9.412, 24.129], [3.452, 2.44, 20.479], [10.12, 0.684, 20.919], [2.041, 2.465, 18.757], [2.434, 5.91, 24.129], [6.211, 9.41, 22.744], [2.432, 2.412, 24.137], [8.972, 4.162, 24.506], [2.219, 4.109, 20.766], [1.28, 0.66, 24.561], [4.77, 0.827, 17.215], [4.586, 5.733, 18.906], [2.313, 0.716, 20.613], [7.061, 2.312, 18.977], [8.971, 0.66, 24.507], [7.486, 7.657, 20.729], [4.848, 4.119, 20.893], [8.63, 5.968, 20.394], [6.529, 0.661, 24.558], [4.412, 9.388, 18.94], [3.722, 0.663, 24.506], [1.283, 4.164, 24.564], [10.349, 7.663, 23.03], [8.586, 2.344, 20.426], [0.729, 7.486, 18.718], [10.348, 4.16, 23.038], [7.588, 4.154, 20.568], [8.939, 5.913, 22.546], [8.976, 7.664, 24.499], [3.691, 5.908, 22.546], [2.433, 9.415, 24.127], [3.689, 2.415, 22.552], [5.096, 4.157, 23.037], [2.224, 7.463, 20.484], [6.213, 5.906, 22.747], [0.73, 4.124, 19.337], [4.75, 7.589, 20.874], [7.131, 5.981, 18.926], [7.054, 3.316, 12.295], [4.916, 7.48, 17.223], [7.312, 4.546, 15.628], [4.466, 2.761, 18.724], [3.749, 9.306, 16.65], [5.032, 0.359, 13.682], [10.013, 2.508, 18.958], [8.192, 8.658, 15.541], [4.999, 9.619, 14.773], [2.015, 9.491, 14.706], [3.511, 6.331, 17.4], [9.056, 9.908, 16.915], [0.153, 7.65, 14.9], [9.84, 8.161, 17.47], [10.159, 0.337, 16.007], [7.004, 9.287, 18.955], [1.494, 9.373, 19.144], [5.504, 10.376, 12.008], [4.698, 4.55, 11.638], [3.006, 2.674, 15.987], [3.538, 1.07, 13.748], [3.397, 1.914, 17.384], [10.028, 5.72, 18.906], [8.98, 7.268, 15.152], [1.567, 1.07, 14.99], [8.169, 3.202, 14.71]]}, "structure_after_r2SCAN": {"cell_angstrom": [10.5, 10.5, 30.0], "elements": "O O O O Si O Si O O O O O Si O O Si Si Si O Si Si O O O Si O Si O O Si O O O Si O O O O O Si Si O O Si O O O O O Si Si O O O O O O Si Si O Si O O O Si Si O O Si O O Si O Hf Hf O O O O O O O O O O O O Hf O O Hf Hf O O O Hf Hf O O Hf O Hf Hf O Hf Hf Hf Hf O O Hf O Hf O O O O O O O O O O Hf O O O O Hf Hf Hf Hf O O O O Hf O Hf O O Hf O O O O V O Y V O O O O V V O O O O O O O O O V O V Y O", "tags": "01001111001000010100011011110001001000001110110010001011111100011010110121211222221112211222122211121112112111222212111121112122211212222221211111111111111111111111111111", "positions_angstrom": [[7.958, 3.794, 7.796], [6.194, 8.5, 10.124], [5.118, 6.359, 5.496], [9.864, 5.05, 6.246], [2.929, 9.648, 9.751], [0.905, 2.833, 9.986], [3.281, 4.357, 10.988], [6.299, 1.465, 13.946], [9.252, 0.925, 7.948], [0.346, 1.408, 5.815], [8.353, 5.832, 15.931], [6.62, 9.999, 7.81], [1.799, 3.466, 8.759], [5.679, 4.941, 7.585], [5.818, 0.955, 5.637], [0.897, 8.557, 13.731], [1.825, 1.175, 6.492], [6.712, 9.613, 11.181], [1.164, 7.209, 6.703], [4.845, 2.131, 6.188], [5.746, 4.946, 5.952], [6.439, 3.849, 9.85], [6.275, 4.035, 16.693], [1.703, 10.051, 6.498], [1.719, 1.918, 11.076], [6.218, 5.095, 14.309], [7.92, 7.052, 12.1], [6.836, 5.909, 11.705], [5.318, 7.782, 7.826], [0.31, 5.913, 7.277], [3.46, 8.271, 6.151], [2.676, 3.038, 11.764], [8.858, 8.914, 8.977], [5.643, 9.071, 8.759], [3.043, 8.467, 10.861], [2.117, 8.838, 8.577], [7.311, 4.863, 5.488], [4.976, 3.59, 5.436], [1.847, 2.175, 7.78], [2.095, 8.552, 6.978], [9.668, 7.566, 9.565], [10.393, 9.646, 12.962], [7.495, 0.225, 10.238], [9.296, 1.217, 6.318], [8.568, 6.781, 13.536], [3.229, 3.884, 9.411], [4.357, 10.012, 9.077], [9.771, 6.56, 8.303], [8.857, 6.948, 10.786], [6.4, 3.652, 8.269], [5.002, 7.804, 6.226], [8.697, 2.614, 5.742], [0.659, 7.65, 10.215], [8.28, 0.032, 5.769], [9.944, 0.271, 10.512], [8.683, 1.222, 12.784], [2.454, 5.766, 11.037], [8.847, 0.016, 9.297], [7.572, 2.296, 13.38], [1.537, 7.525, 12.693], [6.719, 10.214, 6.173], [3.318, 1.574, 5.914], [5.481, 2.404, 7.698], [0.754, 1.467, 12.349], [9.94, 0.462, 12.125], [8.514, 4.124, 6.3], [2.337, 0.551, 10.395], [6.064, 8.851, 5.548], [6.315, 4.422, 11.367], [7.524, 8.664, 12.197], [1.253, 4.799, 8.01], [1.93, 7.302, 11.16], [5.961, 2.336, 22.308], [8.374, 9.297, 19.971], [7.426, 2.334, 23.7], [9.792, 7.675, 20.192], [9.818, 4.072, 20.528], [0.708, 5.837, 22.311], [0.708, 9.341, 22.307], [0.711, 2.34, 22.317], [8.684, 9.35, 22.11], [3.472, 7.59, 24.066], [9.319, 10.094, 18.268], [2.049, 0.506, 16.821], [1.852, 5.553, 18.234], [6.278, 4.082, 24.13], [3.435, 9.351, 22.111], [0.545, 0.67, 18.766], [2.103, 7.598, 16.857], [3.47, 4.088, 24.077], [4.848, 7.585, 22.601], [7.43, 5.834, 23.699], [7.475, 0.436, 16.64], [1.033, 7.589, 24.119], [8.686, 2.338, 22.118], [4.842, 0.587, 22.6], [5.897, 4.104, 18.699], [3.248, 5.351, 15.705], [7.291, 0.49, 20.226], [10.092, 0.59, 22.602], [4.631, 0.775, 20.322], [5.698, 7.544, 18.792], [2.9, 9.225, 20.034], [6.283, 7.585, 24.126], [3.109, 5.716, 20.078], [5.841, 0.475, 18.662], [7.43, 9.338, 23.696], [3.2, 2.369, 20.07], [9.872, 0.608, 20.476], [1.797, 2.402, 18.356], [2.18, 5.837, 23.696], [5.958, 9.336, 22.311], [2.179, 2.338, 23.705], [8.718, 4.089, 24.074], [1.966, 4.04, 20.351], [1.026, 0.587, 24.129], [4.583, 0.809, 16.836], [4.358, 5.675, 18.482], [2.064, 0.641, 20.182], [6.784, 2.257, 18.615], [8.717, 0.586, 24.075], [7.234, 7.608, 20.316], [4.592, 4.062, 20.478], [8.387, 5.906, 19.978], [6.275, 0.587, 24.125], [4.21, 9.323, 18.54], [3.468, 0.59, 24.073], [1.03, 4.091, 24.131], [10.095, 7.59, 22.598], [8.346, 2.279, 20.004], [0.573, 7.368, 18.351], [10.094, 4.086, 22.605], [7.354, 4.103, 20.168], [8.685, 5.84, 22.114], [8.722, 7.591, 24.067], [3.438, 5.835, 22.114], [2.179, 9.342, 23.695], [3.435, 2.342, 22.119], [4.842, 4.083, 22.605], [1.978, 7.376, 20.054], [5.959, 5.833, 22.314], [0.486, 4.037, 18.918], [4.497, 7.517, 20.444], [6.903, 5.931, 18.522], [7.097, 3.276, 12.194], [4.708, 7.4, 16.799], [7.229, 4.535, 15.383], [4.191, 2.783, 18.314], [3.56, 9.26, 16.274], [5.007, 0.333, 13.544], [9.76, 2.421, 18.522], [8.046, 8.762, 15.234], [5.006, 9.544, 14.568], [1.972, 9.449, 14.533], [3.302, 6.275, 16.976], [8.773, 9.978, 16.508], [0.137, 7.577, 14.747], [9.588, 7.962, 16.974], [9.994, 0.346, 15.709], [6.816, 9.196, 18.452], [1.268, 9.283, 18.736], [5.475, 10.363, 11.891], [4.725, 4.534, 11.617], [2.782, 2.641, 15.632], [3.483, 0.987, 13.586], [3.204, 1.883, 17.023], [9.817, 5.662, 18.516], [8.98, 7.344, 15.283], [1.436, 1.05, 14.675], [8.169, 3.174, 14.601]]}, "run_times": ["melt and quench of 2 cells with the learned potential PET-MAD, 64 runs (170 atoms): 2,615 to 6,395 s each on 4 vCPUs (AMD EPYC, Intel Xeon).", "r²SCAN relaxation, 128 runs (170 atoms): 99 to 728 s each on 16 vCPUs (AMD EPYC, Intel Xeon).", "HSE06 single point, 4 runs (170 atoms): 606 to 1,028 s each on 16 vCPUs (AMD EPYC, Intel Xeon)."]}